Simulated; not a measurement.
{"material": "amorphous Si₈₁Zr₁₉ oxide", "family": "silicate glasses and oxynitrides", "design": {"base": "Si", "second": "Zr", "second_percent": 19, "third": null, "third_percent": 0, "fourth": null, "fourth_percent": 0, "nitrogen": 0}, "nominal_atomic_percent": {"O": 66.67, "Si": 27.0, "Zr": 6.33}, "method": "One cell of this glass, which learned potentials quenched from the melt and DFT then relaxed. One cell's values scatter about the glass's. Springs kept the hot anions from pairing. So fast a quench leaves more disorder than a real glass has, and the composition may really crystallise or unmix. VASP then calculated the cells in r²SCAN+rVV10 at one k-point, without spin. A cell counts as relaxed if no force is over 0.15 eV/Å. A learned potential proposes how the ions follow a strain or a field, and directions in which it slides are pinned. That can leave one cell's modulus a fifth too high. The moduli are Voigt's averages, an upper bound. Neighbours are counted within 1.32 times the cation's usual distance to its three nearest anions, and their means are over the cations. The mean bond length averages each kind of bond's median. The formation energy is from the elements' crystals and molecules, whose runs had their own cutoff and k-meshes, with no correction. The electrons' responses are plain r²SCAN's. The spectrum is of independent electrons on a finer mesh, with the empty bands raised by HSE06's shift. Tauc's line is fitted where α is 30,000 to 200,000 per cm, and no gap is given where it ends well below the cells' lowest transitions. The index is at 633 nm, from ε∞ in a finite field, with that spectrum's dispersion.", "check_against_measurements": {"summary": "Against measurements on dense films and bulk glasses of oxides and oxynitrides, this method's mean error, and its root-mean-square error in a change, were: density 1% low and 5% (45 cases); Young's modulus 18% low and 21% (29 cases); index 1% high and 3% (34 cases); dielectric constant κ 3% low and 37% (76 cases); Tauc gap 13% low and 23% (31 cases, and 1 with no value). Over amorphous materials of all sorts, they were 1% high and 2% for 50 bond lengths, and 1% high and 13% for 53 coordination numbers. No formation energy or thermal conductivity was compared.", "properties": {"density": {"bar": "met", "least_change_taken_as_resolved": "12%"}, "Young's modulus": {"bar": "missed, with an error in a change of 21% (23% among films), against a bar of 11% and 64% for predicting no change", "least_change_taken_as_resolved": "26%"}, "refractive index": {"bar": "missed, with an error in a change of 4.1% among films, against a bar of 3.5% and 19% for predicting no change", "least_change_taken_as_resolved": "7%"}, "dielectric constant κ": {"bar": "missed, with an error in a change of 37% (45% among films), against a bar of 15% and 90% for predicting no change", "least_change_taken_as_resolved": "57%"}, "Tauc gap": {"bar": "missed, with an error in a change of 23%, against a bar of 9% and 39% for predicting no change", "least_change_taken_as_resolved": "26%"}, "mean bond length": {"bar": "missed, with an error in a change of 2.7% among films, against a bar of 2% and 22% for predicting no change", "least_change_taken_as_resolved": "4%"}, "mean coordination number": {"bar": "missed, with an error in a change of 13% (15% among films), against a bar of 10% and 69% for predicting no change", "least_change_taken_as_resolved": "17%"}}}, "atoms_in_the_cell": {"O": 68, "Si": 27, "Zr": 7}, "density_g_per_cm3": 2.727, "youngs_modulus_gpa": 62.74, "mean_coordination": 4.206, "mean_bond_length_angstrom": 1.717, "formation_energy_ev_per_atom": -3.051, "static_dielectric_constant": 5.439, "refractive_index": 1.579, "tauc_gap_ev": 6.253, "bulk_modulus_gpa": 47.086, "shear_modulus_gpa": 24.548, "electronic_dielectric_constant": 2.455, "hse06_gap_between_levels_at_gamma_ev": 5.559, "failures": [], "structure_from_the_learned_potential": {"cubic_cell_side_angstrom": 11.492, "positions_angstrom": {"O": [[6.889, 3.38, 0.728], [7.474, 5.903, 0.585], [4.909, 9.641, 2.059], [5.268, 5.339, 7.491], [5.043, 0.848, 1.825], [2.857, 3.226, 9.475], [5.827, 2.66, 5.597], [2.094, 1.25, 2.171], [8.617, 8.106, 11.386], [1.644, 10.273, 2.806], [11.188, 2.376, 2.55], [5.202, 1.098, 7.844], [2.166, 5.707, 8.075], [10.008, 7.344, 1.971], [6.74, 0.229, 5.905], [8.654, 7.681, 4.27], [6.712, 1.928, 3.175], [9.384, 8.752, 8.595], [8.478, 4.163, 10.239], [9.775, 10.034, 1.432], [6.75, 8.149, 8.752], [3.248, 10.899, 0.646], [1.878, 3.742, 2.796], [4.233, 2.851, 3.24], [10.799, 2.242, 5.858], [2.452, 9.626, 7.546], [10.141, 1.514, 8.605], [0.777, 11.242, 6.107], [0.398, 10.891, 8.724], [7.499, 2.265, 7.517], [9.388, 4.065, 1.226], [10.232, 11.42, 10.619], [4.717, 0.333, 4.295], [4.276, 7.273, 9.526], [11.202, 8.236, 4.058], [7.852, 9.085, 6.538], [5.089, 7.466, 3.376], [11.459, 8.922, 6.952], [8.383, 4.358, 5.85], [7.156, 8.194, 2.015], [4.785, 1.635, 10.621], [10.405, 5.658, 3.948], [0.402, 4.025, 8.877], [5.974, 7.995, 11.243], [3.971, 5.302, 2.409], [6.734, 6.844, 5.879], [4.899, 9.848, 9.554], [1.496, 2.024, 7.391], [0.689, 11.247, 0.624], [9.441, 7.07, 6.608], [3.409, 3.318, 0.678], [0.841, 1.63, 9.939], [9.059, 3.165, 3.673], [11.236, 6.708, 8.469], [7.492, 1.36, 10.345], [6.434, 5.097, 3.393], [1.454, 1.766, 4.596], [4.663, 10.087, 6.18], [11.128, 8.881, 11.37], [4.515, 5.65, 5.038], [7.459, 10.689, 8.677], [6.37, 9.686, 4.161], [0.085, 5.004, 6.493], [6.101, 11.033, 0.127], [4.266, 7.628, 6.769], [4.89, 4.354, 10.288], [8.895, 1.51, 1.513], [2.555, 8.797, 5.142]], "Si": [[10.057, 7.162, 3.588], [4.049, 3.045, 10.689], [10.849, 10.469, 0.265], [9.857, 8.464, 0.845], [7.849, 9.226, 8.183], [11.134, 0.628, 9.476], [5.933, 8.739, 2.909], [4.805, 10.89, 1.078], [1.401, 2.74, 8.894], [5.145, 1.538, 3.32], [6.258, 1.582, 6.731], [8.064, 4.426, 0.295], [3.396, 3.808, 2.213], [5.449, 8.344, 9.742], [9.641, 2.774, 2.201], [5.018, 5.864, 3.509], [0.717, 1.539, 6.036], [5.229, 6.394, 6.29], [7.265, 7.496, 0.543], [10.38, 7.839, 7.698], [8.128, 7.66, 5.8], [1.225, 2.288, 3.057], [1.969, 11.263, 1.563], [0.602, 5.389, 7.956], [0.931, 10.16, 7.438], [3.512, 9.005, 6.444], [5.675, 10.788, 5.142]], "Zr": [[7.174, 3.612, 4.441], [3.954, 5.463, 8.92], [10.213, 4.175, 5.303], [7.01, 1.45, 0.89], [5.829, 0.124, 9.499], [0.959, 9.606, 4.472], [8.506, 2.498, 9.131]]}}, "structure_relaxed_by_dft": {"cubic_cell_side_angstrom": 11.48, "positions_angstrom": {"O": [[6.892, 3.363, 0.739], [7.463, 5.898, 0.608], [4.897, 9.64, 2.06], [5.297, 5.317, 7.491], [5.036, 0.847, 1.819], [2.852, 3.215, 9.481], [5.803, 2.67, 5.591], [2.097, 1.256, 2.168], [8.596, 8.097, 11.355], [1.647, 10.272, 2.814], [11.182, 2.379, 2.571], [5.18, 1.104, 7.836], [2.181, 5.685, 8.033], [9.998, 7.33, 1.956], [6.739, 0.245, 5.897], [8.645, 7.666, 4.254], [6.709, 1.918, 3.176], [9.378, 8.747, 8.585], [8.473, 4.174, 10.239], [9.74, 10.019, 1.429], [6.743, 8.139, 8.738], [3.232, 10.886, 0.636], [1.879, 3.75, 2.802], [4.237, 2.858, 3.232], [10.78, 2.223, 5.842], [2.458, 9.61, 7.537], [10.125, 1.515, 8.586], [0.782, 11.238, 6.115], [0.401, 10.88, 8.731], [7.481, 2.27, 7.508], [9.388, 4.061, 1.233], [10.196, 11.413, 10.608], [4.707, 0.335, 4.298], [4.272, 7.249, 9.494], [11.193, 8.222, 4.061], [7.842, 9.08, 6.525], [5.087, 7.472, 3.393], [11.45, 8.92, 6.942], [8.371, 4.363, 5.845], [7.146, 8.198, 2.008], [4.763, 1.607, 10.627], [10.401, 5.643, 3.933], [0.401, 4.035, 8.891], [5.955, 7.98, 11.23], [3.964, 5.315, 2.404], [6.733, 6.836, 5.862], [4.884, 9.835, 9.543], [1.492, 2.032, 7.396], [0.666, 11.249, 0.638], [9.438, 7.066, 6.596], [3.404, 3.327, 0.678], [0.823, 1.633, 9.946], [9.039, 3.152, 3.674], [11.238, 6.705, 8.46], [7.469, 1.377, 10.329], [6.441, 5.106, 3.356], [1.47, 1.771, 4.602], [4.681, 10.063, 6.18], [11.11, 8.88, 11.346], [4.531, 5.621, 5.032], [7.452, 10.684, 8.666], [6.381, 9.694, 4.15], [0.068, 4.984, 6.497], [6.1, 11.009, 0.125], [4.266, 7.605, 6.757], [4.912, 4.323, 10.271], [8.904, 1.498, 1.511], [2.564, 8.798, 5.124]], "Si": [[10.05, 7.151, 3.573], [4.048, 3.029, 10.686], [10.82, 10.465, 0.268], [9.839, 8.45, 0.83], [7.843, 9.218, 8.172], [11.11, 0.628, 9.471], [5.927, 8.742, 2.908], [4.791, 10.879, 1.066], [1.39, 2.741, 8.9], [5.138, 1.536, 3.316], [6.237, 1.591, 6.725], [8.058, 4.425, 0.311], [3.393, 3.819, 2.212], [5.438, 8.327, 9.725], [9.637, 2.768, 2.206], [5.022, 5.867, 3.501], [0.72, 1.537, 6.036], [5.237, 6.375, 6.288], [7.251, 7.489, 0.541], [10.376, 7.833, 7.689], [8.126, 7.653, 5.788], [1.235, 2.291, 3.063], [1.959, 11.255, 1.561], [0.609, 5.383, 7.948], [0.937, 10.151, 7.442], [3.518, 8.988, 6.432], [5.678, 10.783, 5.14]], "Zr": [[7.155, 3.619, 4.434], [3.961, 5.429, 8.907], [10.201, 4.162, 5.285], [7.017, 1.432, 0.895], [5.822, 0.121, 9.486], [0.951, 9.601, 4.476], [8.495, 2.52, 9.118]]}}, "run_times": ["melt and quench on the learned potential PET-MAD-S 1.6, 6 runs (99 to 102 atoms): 9,309 to 10,165 s each on 4 vCPUs (AMD EPYC).", "r²SCAN+rVV10 relaxation in VASP, 6 runs (99 to 102 atoms): 240 to 443 s each on 16 vCPUs (AMD EPYC, Intel Xeon).", "r²SCAN response to a field in VASP, 4 runs (99 to 102 atoms): 1,041 to 1,680 s each on 16 vCPUs (AMD EPYC, Intel Xeon).", "r²SCAN response to a field in VASP (again, by damped steps, as the Born charges had missed their sum rule), 4 runs (99 to 102 atoms): 1,041 to 1,301 s each on 16 vCPUs (Intel Xeon).", "r²SCAN+rVV10 force constants in VASP, 4 runs (99 to 102 atoms): 259 to 589 s each on 16 vCPUs (AMD EPYC, Intel Xeon).", "r²SCAN+rVV10 elastic constants in VASP, 6 runs (99 to 102 atoms): 603 to 950 s each on 16 vCPUs (Intel Xeon).", "HSE06 levels in VASP, 4 runs (99 to 102 atoms): 132 to 212 s each on 16 vCPUs (AMD EPYC, Intel Xeon).", "r²SCAN optical spectrum in VASP, 4 runs (99 to 102 atoms): 430 to 638 s each on 16 vCPUs (Intel Xeon)."]}